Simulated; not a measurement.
{"step": "CH3N* → CH2N* + H*", "face": "Co(0001)", "about": "Part of a network of reactions for the thermal atomic layer deposition of Co on itself. The slab was cut from the crystal at rev-vdW-DF2's lattice (a = 2.478, c = 4.003 Å), and is 6.0 Å thick, with its lowest 50% of atoms held. It's a magnet in rev-vdW-DF2, with up to 1.7 μB on an atom, and the learned potentials that proposed its structures take no spin. In rev-vdW-DF2's tests of this slab with Cl, CO and an adatom, a finer k-mesh than the energies' moved an energy of adsorption by up to 0.02 eV (1.2%), a wider cell (where the site was the same) by 0.01 eV (0.7%), and more held layers by 0.02 eV (0.9%), where the percentages are of those energies' mean size. r²SCAN+rVV10 makes the clean slab a stronger magnet than rev-vdW-DF2 does (1.80 μB an atom against 1.67), and can stand apart on it: counted from CH₄ and H₂, it puts a C atom 0.67 eV higher, against at most 0.13 on the pure metals without spin.", "method": "Plane-wave PAW DFT in our DFT code. rev-vdW-DF2 made the structures and vibrations, from starts that learned potentials proposed, and r²SCAN+rVV10, optB88-vdW and RPBE are single points on those structures. optB88-vdW is close kin to rev-vdW-DF2, so their agreement shows little, and RPBE has no dispersion, so it binds large fragments too weakly. A star marks what is adsorbed. Each fragment is alone in its cell on a clean face, where a film that grows is crowded and rough. Energies are electronic, with no zero-point energy unless they say so. The slab is Co64, with its lowest 32 atoms held, in a cell of 0.85 nm² by 22.5 Å, with a dipole correction. Its k-mesh is 2×2 shifted for structures and 3×3 shifted for energies, which are extrapolated from a Gaussian smearing of 0.2 eV. Each energy had a search for lower electronic states. rev-vdW-DF2's also tested for a magnet, and the other methods have spin only where it found one. Wavenumbers are with the slab held still, so by the reduced mass the stretch of a bond to one of its atoms is too low, by up to about half where that atom is much the lighter. Reactants and products are each at their lowest found, and apart, from runs that aren't among those timed here. Atoms count as bonded within 1.22 times the sum of their covalent radii plus 0.1 Å, and hollows of different stacking aren't told apart.", "search": "The learned potential PET-MAD began 18 scans and 40 guesses with the bonds half made, and refined the lowest, which it also tried at 24 other places. Another learned potential climbed from 32 copies of the lowest tops. DFT tried 2 of the lowest paths, and a lower one may exist. Moves between sites and conformers are taken to be faster than the step. One calculator jumped between all these structures, which is the likely cause of any warning on its trajectory's energy.", "known_errors": ["Against 15 barriers of small molecules on Ru, Rh, Ir and NiAl, derived from measurements (three are those of functionals that match molecular beams, one of them RPBE), the mean absolute error was 0.41 eV (46% of the mean size) in rev-vdW-DF2, 0.50 (55%) in r²SCAN+rVV10, 0.35 (39%) in optB88-vdW and 0.16 (18%) in RPBE. On average rev-vdW-DF2 put the 7 from the gas 0.56 eV (77%) too low, the 5 splittings on the surface 0.29 eV (31%) too low and the 3 recombinations 0.28 eV (22%) too high. In rev-vdW-DF2, 29 differences between them of over 0.2 eV (0.87 on average) were 58% off, and 86% had the right sign. So rev-vdW-DF2 missed our pass mark (0.2 eV and 25%, with differences under 50% off and 85% right in sign). RPBE met it. Trends between faces are barely tested. No measured case had a halogen, a precursor or a large ligand, or was on Mo or a silicide.", "A random 162 steps were searched again on PET-MAD alone, about three times as hard and from another seed. In rev-vdW-DF2 its top was over 0.1 eV lower (about 14% of a typical barrier) in 24, and that much higher in 11. Only 10 of the lower ones were converged saddles that lead to the products, and those were at most 0.5 eV lower.", "As a test of the program alone, VASP made r²SCAN+rVV10 single points on the same structures for 1099 steps of smaller fragments without spin. Its barriers differed from our DFT code's by a mean 0.004 eV (0.6% of their mean size), and by at most 0.03."], "outcome": "The top is a saddle that was converged on DFT's forces, with a negative curvature along its mode. DFT relaxations from its two sides gave the structures before and after it. Those could stop at 0.05 eV/Å, so either may be a shelf and no true minimum.", "top_above_the_reactants_eV": {"rev-vdW-DF2": 0.71, "r²SCAN+rVV10": 0.63, "optB88-vdW": 0.8, "RPBE": 0.87, "range": "0.24 eV, 32% of their mean size (0.17 eV without RPBE)"}, "reaction_energy_eV": {"rev-vdW-DF2": 0.08, "r²SCAN+rVV10": -0.07, "optB88-vdW": 0.14, "RPBE": 0.23, "range": "0.30 eV, 231% of their mean size (0.21 eV without RPBE)", "signs": "differ"}, "rates": {"about": "By transition-state theory, at kT/h over the highest in free energy of the top and the two sides, with no tunnelling, diffusion or count of equivalent paths. Where two fragments meet, a constant is per site, and is to be multiplied by both coverages. The adsorbate's atoms vibrate harmonically on a rigid slab, with imaginary modes and those under 50 cm⁻¹ raised to that, which understates the entropy of what is loosely bound.", "°C": [200, 300, 400], "forward": {"rev-vdW-DF2_zero_point_change_to_the_top_eV": -0.14, "rev-vdW-DF2_prefactor_over_the_top_at_300_°C_per_s": "2.4e+12", "log10_rate_constant_per_s": {"rev-vdW-DF2": [6.3, 7.4, 8.2], "r²SCAN+rVV10": [7.2, 8.2, 8.8], "optB88-vdW": [5.4, 6.6, 7.5], "RPBE": [4.7, 6.0, 7.0], "range": [2.5, 2.2, 1.8], "range_without_RPBE": [1.8, 1.6, 1.3]}}, "backward": {"rev-vdW-DF2_zero_point_change_to_the_top_eV": -0.01, "rev-vdW-DF2_prefactor_over_the_top_at_300_°C_per_s": "8.7e+12", "log10_rate_constant_per_s": {"rev-vdW-DF2": [6.3, 7.5, 8.3], "r²SCAN+rVV10": [5.6, 6.9, 7.8], "optB88-vdW": [6.0, 7.3, 8.2], "RPBE": [6.3, 7.5, 8.3], "range": [0.7, 0.6, 0.5], "range_without_RPBE": [0.7, 0.6, 0.5]}}}, "in_rev-vdW-DF2": {"apart": {"CH3N*": "N to 3 Co", "CH2N*": "C to 1 Co; N to 3 Co", "H*": "H to 3 Co"}, "along_the_path": {"before": {"eV_against_the_top_on_the_structures_mesh": -0.67, "parting_C1–H2_Å": 1.1, "bonded": "N to 3 Co"}, "top": {"eV_against_the_top_on_the_structures_mesh": 0.0, "parting_C1–H2_Å": 1.5, "bonded": "C to 1 Co; H to 1 Co; N to 3 Co"}, "after": {"eV_against_the_top_on_the_structures_mesh": -0.54, "parting_C1–H2_Å": 2.52, "bonded": "C to 1 Co; H to 3 Co; N to 3 Co"}}, "at_the_top": {"bonds_to_the_slab_Å": {"C1–Co(s)": [2.09], "H2–Co(s)": [1.57], "N5–Co(s)": [1.86, 1.86, 1.91]}, "own_bonds_Å": {"C1–H3": 1.1, "C1–H4": 1.1, "C1–N5": 1.39}, "bader_charge_e": -0.67, "bader_charges_e": {"C1": 0.34, "H2": -0.07, "H3": 0.06, "H4": 0.06, "N5": -1.07}, "work_function_eV": {"clean": 5.21, "with_it": 4.59}, "d_band_centre_of_the_bonded_atoms_when_clean_eV": -1.39, "moment_of_the_cell_μB": {"clean": 106.89, "with_it": 105.17}, "largest_move_of_a_slab_atom_Å": 0.14, "wavenumbers_cm-1": "880i 165 259 319 419 448 478 906 1099 1108 1177 1431 1742 2957 3036", "structure_Å": "C1 0.00 0.00 2.15; H2 -1.17 -0.67 1.48; H3 0.34 -0.87 2.73; H4 -0.58 0.73 2.73; N5 0.89 0.51 1.22; Co(s) -0.47 -0.27 0.13; Co(s) 2.11 -0.29 0.07; Co(s) 0.81 1.96 0.07"}}, "run_times": ["a search for a fragment's poses with the learned potential PET-MAD (69 atoms): 163 s on 16 vCPUs (Intel Xeon).", "a search for a step's saddles with the learned potential PET-MAD (69 atoms): 1,000 s on 16 vCPUs (AMD EPYC).", "rev-vdW-DF2 search for a saddle and its ends in our DFT code, with the learned potential PET-MAD choosing the steps (69 atoms): 688 s on 16 vCPUs (AMD EPYC).", "rev-vdW-DF2 relaxation of a slab in our DFT code (64 atoms): 82 s on 16 vCPUs (Intel Xeon).", "rev-vdW-DF2 single point on a slab in our DFT code, with a search for lower electronic states, 3 runs (64 to 69 atoms): 138 to 294 s each on 16 vCPUs (Intel Xeon).", "r²SCAN+rVV10 single point on a slab in our DFT code, with a search for lower electronic states, 2 runs (64 to 69 atoms): 241 to 402 s each on 16 vCPUs (AMD EPYC).", "optB88-vdW single point on a slab in our DFT code, with a search for lower electronic states, 2 runs (64 to 69 atoms): 250 to 277 s each on 16 vCPUs (Intel Xeon).", "RPBE single point on a slab in our DFT code, with a search for lower electronic states, 2 runs (64 to 69 atoms): 124 to 145 s each on 16 vCPUs (AMD EPYC).", "searches for saddles and their ends with a learned potential, and not DFT (69 atoms): 17 s on one shared H100.", "rev-vdW-DF2 force constants of an adsorbate by finite differences in our DFT code (69 atoms): 621 s on 16 vCPUs (AMD EPYC)."]}